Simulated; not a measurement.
{"formula": "Ca4BiNSe", "space_group": "Cmcm", "property": "electric field gradients and quadrupole couplings", "method": {"name": "r²SCAN+rVV10", "program": "dft", "known_error": "In our tests on 74 crystals, 83 quadrupole couplings of various elements lay typically 10% from the measured ones, and within 25% four times in five, though small ones can be far off."}, "notes": ["The gradients are for atoms at rest. Vzz is the tensor's principal value of largest size. A coupling is the size of eQVzz/h, for the isotope's tabulated quadrupole moment Q (Stone, IAEA, INDC(NDS)-0833, 2021, and for Bi arXiv:2503.19488). A site's number counts its element's sites in the structure's order. The gradients are calculated with harder PAW data than usual, which can change the gradients at elements other than Bi by about a tenth.", "Spin–orbit coupling is left out, which can move the gradients at and beside Bi. In our tests it moved some heavy elements' by next to nothing, and Bi's in Bi₂Se₃ by over half.", "The remaining notes are on the crystal's structure and ground state.", "Without spin–orbit coupling, the gap in r²SCAN+rVV10 of a compound of Pb, Bi or Po can be far wider than the real one, as it is in PbTe and Bi₂Te₃.", "With spin–orbit coupling a gap in r²SCAN+rVV10 is usually too narrow, so it needn't be nearer the real one than the gap without."], "caution": "Some of these results are doubtful; see the notes after them.", "structure": {"cell": {"a": 6.67, "b": 15.609, "c": 6.694}, "sites": [["Ca", "4c", 0, 0.0895, 0.25], ["Ca", "4c", 0, 0.4051, 0.25], ["Ca", "8d", 0.25, 0.25, 0], ["Bi", "4c", 0, 0.6046, 0.25], ["N", "4c", 0, 0.247, 0.25], ["Se", "4c", 0, 0.8877, 0.25]], "relaxed_in": "r²SCAN+rVV10", "starting_structure": "a calculated one from the Alexandria database"}, "values": {"sites": {"Ca1": {"Vzz_1e21_V_per_m2": -4.01, "asymmetry": 0.96, "isotope": "43Ca", "quadrupole_coupling_size_MHz": 3.96, "highest_NQR_line_MHz": 0.764}, "Ca2": {"Vzz_1e21_V_per_m2": -5.61, "asymmetry": 0.62, "isotope": "43Ca", "quadrupole_coupling_size_MHz": 5.54, "highest_NQR_line_MHz": 1.14}, "Ca3": {"Vzz_1e21_V_per_m2": -10.4, "asymmetry": 0.29, "isotope": "43Ca", "quadrupole_coupling_size_MHz": 10.2, "highest_NQR_line_MHz": 2.17}, "Bi": {"Vzz_1e21_V_per_m2": -17.0, "asymmetry": 0.17, "Vzz_axis": "along b (towards a neighbouring Ca)", "isotope": "209Bi", "quadrupole_coupling_size_MHz": 174, "highest_NQR_line_MHz": 28.9}, "N": {"Vzz_1e21_V_per_m2": 1.7, "asymmetry": 0.0, "isotope": "14N", "quadrupole_coupling_size_MHz": 0.841, "highest_NQR_line_MHz": 0.631}, "Se": {"Vzz_1e21_V_per_m2": -3.08, "asymmetry": 0.34}}}, "ground_state": {"method": "r²SCAN+rVV10", "program": "dft", "energy_above_hull_meV_per_atom": 92, "magnetic_order": "none"}, "notes_on_the_results": {"notes": ["By Löwdin's projections, Bi's p orbital along the axis of Vzz holds 1.44 electrons, and the two across it 1.41 each on average. These counts move charge from anions to cations, so they compare only between sites with like neighbours, and to about 0.03 electron. In our tests an imbalance of under 0.2 electron followed the gradient poorly.", "Where the asymmetry is near 1, Vzz's sign and axis say little."]}, "run_times": {"this_property": ["r²SCAN+rVV10 single point with electric field gradients (14 atoms, 120 k-points, 800 eV cutoff): 86 s on 4 vCPUs (AMD EPYC).", "r²SCAN+rVV10 single point (14 atoms, 120 k-points): 42 s on 4 vCPUs (AMD EPYC).", "Together these used 8.5 vCPU-minutes."]}}